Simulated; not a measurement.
{"formula": "YAc3P2N6", "space_group": "P-3m1", "property": "refractive index and optical absorption", "method": {"name": "r²SCAN by independent particles, moved to HSE06's gap, without excitons, local fields, phonons or spin–orbit coupling", "program": "dft", "known_error": "In our tests on 54 crystals with direct gaps over 1.2 eV, it missed the refractive index measured below the gap by 3% on average, while Abbe numbers were about a quarter too high, and absorption near the edge was often only half the measured."}, "notes": ["The onsets share the error of HSE06's gap. In our tests on 150 semiconductors to which it gave 1 to 4 eV, HSE06 missed the measured gap by 0.3 eV on average, and was up to about 1 eV too narrow in ionic ones.", "The remaining notes are on the crystal's structure and ground state.", "The gap in r²SCAN is typically 20 to 30% too narrow, by our tests."], "values": {"refractive_index_at_long_wavelengths": 2.58, "electronic_permittivity": 6.63, "refractive_index_at_589_nm": 2.8, "refractive_index_at_589_nm_by_polarisation": {"across c": 2.78, "along c": 2.82}, "birefringence_at_long_wavelengths": 0.043, "birefringence_at_589_nm": 0.035, "abbe_number": null, "onset_of_direct_absorption_at_1_per_μm_eV": 2.36, "onset_above_band_gap_eV": 0.35, "onset_of_direct_absorption_at_10_per_μm_eV": 2.9, "direct_absorption_at_589_nm_per_μm": 0, "efficiency_of_an_ideal_solar_cell_0.5_μm_thick_by_direct_absorption_percent": 12.8}, "structure": {"cell": {"a": 5.817, "c": 6.779}, "sites": [["Y", "1a", 0, 0, 0], ["Ac", "1b", 0, 0, 0.5], ["Ac", "2d", "1/3", "2/3", 0.1574], ["P", "2d", "1/3", "2/3", 0.6902], ["N", "6i", 0.1814, 0.8186, 0.7931]], "relaxed_in": "r²SCAN", "starting_structure": "a calculated one from the Alexandria database"}, "ground_state": {"method": "r²SCAN", "program": "dft", "energy_above_hull_meV_per_atom": 12, "magnetic_order": "none"}, "notes_on_the_results": {"notes": ["Every transition is moved up by 0.55 eV, which makes the least direct gap 2.26 eV, as in HSE06. The band gap in HSE06 is 2.01 eV, and without phonons nothing is absorbed between the two.", "The transition across r²SCAN's least direct gap, at A, is forbidden or nearly so: its Kane energy 2|p|²/m is under 0.01 eV. The first transition at that point whose mean Kane energy is 1 eV or more lies 1.35 eV higher.", "Up to 9 eV, the mean ε₂, smoothed by 0.1 eV, has peaks of 3.6 at 3.1 eV, 7.8 at 5.6 eV and 7.1 at 7.4 eV.", "The mean index rises by 0.2396 from 656 to 486 nm, for an Abbe number of 7.5, which doesn't count, since the crystal absorbs at or near those wavelengths.", "Sunlight (AM1.5G) offers 14.3 mA/cm² above the band gap of 2.01 eV, of which a film 500 nm thick on a mirror, with no reflection at its front, absorbs 8.2 by direct transitions. With only the radiative loss of a perfect absorber with that gap, a film's efficiency would be 12.8%."]}, "run_times": {"this_property": ["HSE06 single point with band energies (12 atoms, 100 k-points, bands at 4 k-points): 54 s on 32 vCPUs (Intel Xeon).", "r²SCAN single point with independent-particle optics, 2 runs (12 atoms, 100 k-points): 39 s (1 k-point for the optics, 60 empty bands) and 23 min (82 empty bands, k·p interpolation between the k-points) on 4 vCPUs (Intel Xeon).", "Together these used 2.1 vCPU-hours."]}}